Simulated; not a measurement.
{"formula": "CrMn6GaN2", "space_group": "P4/mmm", "property": "plasma frequency and Fermi velocity", "method": {"name": "r²SCAN", "program": "The DFT code and BoltzTraP2 26.3.1", "known_error": "In our tests on 28 metals, its plasma frequencies missed the measured ones by 13% in the median and were mostly too high, most of all in the magnets Fe and FeSn, at 1.7 and 2.6 times the measured."}, "notes": ["BoltzTraP2 interpolated the bands from 400 irreducible k-points. The sums over the Fermi surface are at 300 K, without spin–orbit coupling. The plasma frequency is Drude's, unscreened. All electrons are taken to have one mean free path λ, which isn't calculated. Correlations that make electrons heavier are left out.", "These are the figures of the magnetic order that is given, and can change much with that order.", "The remaining notes are on the crystal's structure and ground state.", "r²SCAN can give a metal moments that are too large, or that the real one lacks, and can choose the wrong order.", "r²SCAN's large moments on Mn made several metals' volumes over 5% too large in our tests."], "structure": {"cell": {"a": 4.011, "c": 7.814}, "sites": [["Cr", "1a", 0, 0, 0], ["Mn", "1c", 0.5, 0.5, 0], ["Mn", "1d", 0.5, 0.5, 0.5], ["Mn", "4i", 0, 0.5, 0.252], ["Ga", "1b", 0, 0, 0.5], ["N", "2h", 0.5, 0.5, 0.2523]], "relaxed_in": "r²SCAN", "starting_structure": "a calculated one, made by putting other elements into a structure from the Materials Project or the Crystallography Open Database and relaxing it with the learned potential PET-OMat"}, "values": {"plasma_frequency_eV": 3.1, "rms_fermi_velocity_1e5_m_per_s": 3.88, "resistivity_times_mean_free_path_1e-16_ohm_m2": 21.8, "lowest_plasma_frequency_eV": 2.54, "highest_plasma_frequency_eV": 3.35, "resistivity_times_mean_free_path_along_best_axis_1e-16_ohm_m2": 18.7, "resistivity_times_mean_free_path_along_worst_axis_1e-16_ohm_m2": 32.9, "spin_polarisation_of_current_percent": 12}, "ground_state": {"method": "r²SCAN", "program": "dft", "energy_above_hull_meV_per_atom": 7, "magnetic_order": "ferrimagnetic"}, "notes_on_the_results": {"notes": ["The plasma frequency is 3.35 eV in the ab plane and 2.54 along c, with a root mean square of 3.10.", "The resistivity times λ is 18.7 × 10⁻¹⁶ Ω m² in the ab plane and 32.9 along c, with a harmonic mean of 21.8.", "The mean plasma frequency is 2.32 eV for the majority spin and 2.06 eV for the minority spin, which add in squares. In these sums the two spins have 0.16 and 0.15 states per eV and atom, with root-mean-square velocities of 4.07 and 3.68 × 10⁵ m/s. With one relaxation time, the current's spin polarisation is 12%, in favour of the majority spin."]}, "run_times": {"this_property": ["r²SCAN single point with band energies, 5 runs (10 atoms, 720 k-points, spin-polarised): from 12 s (bands at 72 k-points) to 32 s (bands at 320 k-points) on 16 vCPUs (AMD EPYC), summing to 1.9 min.", "BoltzTraP2, band interpolation and Boltzmann transport, 3 runs (10 atoms, 10 bands): from 8 s (160 irreducible k-points) to 10 s (400 irreducible k-points) on 4 vCPUs (Intel Xeon), summing to 27 s.", "Together these used 32 vCPU-minutes."]}}